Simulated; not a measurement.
{"material": "amorphous Si₅₀Te₅₀", "family": "selector and phase-change alloys", "design": {"base": "Si", "second": "Te", "second_percent": 50, "third": null, "third_percent": 0, "fourth": null, "fourth_percent": 0}, "nominal_atomic_percent": {"Si": 50.0, "Te": 50.0}, "method": "A learned potential (a NEP) cooled 6 melts of about 100 atoms (starting temperature 1200 K) at 0.7 K/ps, under 0.3 GPa, and another, PET-MAD, annealed them. r²SCAN+rVV10 then relaxed each glass's atoms and volume at 0 K. The melts were cooled under a load, which was chosen to bring six trial glasses near their measured densities. So fast a quench leaves more disorder than a real glass has, and the composition may really crystallise or unmix. VASP then calculated the cells in r²SCAN+rVV10 at one k-point, without spin. A cell counts as relaxed if no force is over 0.15 eV/Å. A learned potential proposes how the ions follow a strain or a field, and directions in which it slides are pinned. That can leave one cell's modulus a fifth too high. The moduli are Voigt's averages, an upper bound. Neighbours are counted within 0.4 Å of the sum of their covalent radii but not across four-membered rings, and their means are over the atoms. The mean bond length averages each kind of bond's median. The formation energy is from the elements' crystals and molecules, whose runs had their own cutoff and k-meshes, with no correction. The electrons' responses are plain r²SCAN's. The spectrum is of independent electrons on a finer mesh, with the empty bands raised by HSE06's shift. Tauc's line is fitted where α is 100,000 to 400,000 per cm. The index is at 1550 nm, from that spectrum alone. The index leaves out the defects' absorption, below the Tauc gap or under 0.25 eV in r²SCAN. A nearly gapless cell's index can be a fifth from the others'.", "check_against_measurements": {"summary": "Against measurements on chalcogenide films and glasses, this method's mean error, and its root-mean-square error in a change, were: density 3% low and 4% (32 cases, and 1 with no value); Young's modulus 14% low and 20% (32 cases); index 7% high and 11% (18 cases); dielectric constant κ 4% high and 24% (8 cases, and 2 with no value); Tauc gap 22% low and 29% (27 cases). Over amorphous materials of all sorts, they were 1% high and 2% for 50 bond lengths, and 1% high and 13% for 53 coordination numbers. Between like materials the Tauc gap did no better than predicting no change. There were too few cases to judge dielectric constant κ. No formation energy or thermal conductivity was compared.", "properties": {"density": {"bar": "met", "least_change_taken_as_resolved": "10%"}, "Young's modulus": {"bar": "missed, with an error in a change of 20%, against a bar of 13% and 44% for predicting no change", "least_change_taken_as_resolved": "22%"}, "refractive index": {"bar": "missed, with an error in a change of 11%, against a bar of 3.5% and 22% for predicting no change", "least_change_taken_as_resolved": "13%"}, "mean bond length": {"bar": "missed, with an error in a change of 2.7% among films, against a bar of 2% and 22% for predicting no change", "least_change_taken_as_resolved": "4%"}, "mean coordination number": {"bar": "missed, with an error in a change of 13% (15% among films), against a bar of 10% and 69% for predicting no change", "least_change_taken_as_resolved": "17%"}}, "failed": {"Tauc gap, between like materials": "an error in a change of 29%, against a bar of 9% and 24% for predicting no change"}}, "remarks": ["Tauc's line is fitted to the cells' mean r²SCAN spectrum of independent electrons, raised by that much, where α is 100,000 to 400,000 cm⁻¹."], "density_g_per_cm3": {"mean": 4.091, "standard_error": 0.021, "cells": 6}, "youngs_modulus_gpa": {"mean": 28.784, "standard_error": 0.658, "cells": 6}, "refractive_index": {"mean": 3.179, "standard_error": 0.014, "cells": 4}, "static_dielectric_constant": {"mean": 12.199, "standard_error": 0.728, "cells": 4}, "tauc_gap_ev": {"mean": 1.0, "standard_error": 0.046, "cells": 4}, "mean_coordination": {"mean": 3.017, "standard_error": 0.006, "cells": 6}, "mean_bond_length_angstrom": {"mean": 2.486, "standard_error": 0.001, "cells": 6}, "formation_energy_ev_per_atom": {"mean": 0.068, "standard_error": 0.004, "cells": 6}, "reuss_lower_bound_on_youngs_modulus_gpa": 26.199, "neighbours": {"Si": {"Si": {"number": 2.073, "median_distance_angstrom": 2.362}, "Te": {"number": 1.913, "median_distance_angstrom": 2.54}}, "Te": {"Si": {"number": 1.913, "median_distance_angstrom": 2.54}, "Te": {"number": 0.133, "median_distance_angstrom": 2.881}}}, "spectrum": {"note": "Near and below the gap it includes the defect states that so fast a quench leaves.", "photon_energy_ev": [0.5, 1.0, 1.5, 2.0, 2.5, 3.0, 3.5, 4.0], "epsilon_2": [0.0, 0.25, 2.187, 4.723, 6.445, 8.095, 9.706, 11.078]}, "notes_on_the_results": {"remarks": ["HSE06's highest filled and lowest empty levels at Γ, which may be a defect's, lie 1.15, 1.05, 1.00, 1.03 eV apart in the cells. It puts the six levels on each side of the gap 0.39 eV further apart, on average, than r²SCAN does.", "The cells' own indices are 3.164, 3.189, 3.148, 3.213, and those cells' mean density is 4.072 g/cm³."]}, "run_times": ["melt and quench on a learned NEP in LAMMPS, and an anneal on PET-MAD-S 1.6, 6 runs (100 atoms): 1,056 to 1,274 s each on 4 vCPUs (AMD EPYC).", "r²SCAN+rVV10 relaxation in VASP, 6 runs (100 atoms): 402 to 886 s each on 16 vCPUs (AMD EPYC, Intel Xeon).", "r²SCAN response to a field in VASP, 4 runs (100 atoms): 1,320 to 2,054 s each on 16 vCPUs (AMD EPYC, Intel Xeon).", "r²SCAN+rVV10 force constants in VASP, 4 runs (100 atoms): 389 to 677 s each on 16 vCPUs (AMD EPYC, Intel Xeon).", "r²SCAN+rVV10 elastic constants in VASP, 6 runs (100 atoms): 600 to 1,392 s each on 16 vCPUs (AMD EPYC, Intel Xeon).", "HSE06 levels in VASP, 4 runs (100 atoms): 135 to 201 s each on 16 vCPUs (AMD EPYC, Intel Xeon).", "r²SCAN optical spectrum in VASP, 4 runs (100 atoms): 423 to 1,010 s each on 16 vCPUs (AMD EPYC, Intel Xeon)."]}